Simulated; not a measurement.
{"fragment": "cyclo[C(C)CCHC(CC)CHCH]", "formula": "C9H3", "face": "Ru(0001)", "about": "Part of a network of reactions for the thermal atomic layer deposition of Ru on itself. The slab was cut from the crystal at rev-vdW-DF2's lattice (a = 2.711, c = 4.276 Å), and is 6.4 Å thick, with its lowest 50% of atoms held. In rev-vdW-DF2's tests of this slab with Cl, CO and an adatom, a finer k-mesh than the energies' moved an energy of adsorption by up to 0.01 eV (0.5%), a wider cell (where the site was the same) by 0.01 eV (0.6%), and more held layers by 0.07 eV (3.3%), where the percentages are of those energies' mean size.", "method": "Plane-wave PAW DFT. rev-vdW-DF2 made the structures and vibrations, from starts that learned potentials proposed, and r²SCAN+rVV10, optB88-vdW and RPBE are single points on those structures. optB88-vdW is close kin to rev-vdW-DF2, so their agreement shows little, and RPBE has no dispersion, so it binds large fragments too weakly. A star marks what is adsorbed. Each fragment is alone in its cell on a clean face, where a film that grows is crowded and rough. Energies are electronic, with no zero-point energy unless they say so. The slab is Ru64, with its lowest 32 atoms held, in a cell of 1.02 nm² by 22.5 Å, with a dipole correction. Its k-mesh is 2×2 shifted for structures and 3×3 shifted for energies, which are extrapolated from a Gaussian smearing of 0.2 eV. Each energy had a search for lower electronic states. rev-vdW-DF2's also tested for a magnet, and the other methods have spin only where it found one. Free molecules and solids were relaxed in rev-vdW-DF2 too, in cells and meshes of their own, and each method has one cutoff for them and the slab. Atoms count as bonded within 1.22 times the sum of their covalent radii plus 0.1 Å, and hollows of different stacking aren't told apart. Wavenumbers are with the slab held still, so by the reduced mass the stretch of a bond to one of its atoms is too low, by up to about half where that atom is much the lighter.", "search": "The learned potential PET-MAD relaxed 112 starts, which were made by docking it at random sites. It then tried 96 changes to the lowest. Another learned potential relaxed 144 more starts. DFT relaxed 3 of the proposed structures.", "known_errors": ["Against 9 binding energies of H, O and small molecules on Ru, Rh and Ir, derived from measurements, the mean absolute error was 0.33 eV (29% of the mean size) in rev-vdW-DF2, 0.49 (43%) in r²SCAN+rVV10, 0.33 (29%) in optB88-vdW and 0.29 (25%) in RPBE. In rev-vdW-DF2, all of them were too strong. RPBE's error is mostly that of NH₃ and two alkanes, which it binds too weakly or not at all. In rev-vdW-DF2, 7 differences between them of over 0.2 eV (0.61 on average) were 25% off, and 100% had the right sign. So rev-vdW-DF2 missed our pass mark (0.2 eV and 25%, with differences under 50% off and 85% right in sign). Trends between faces are barely tested. No measured case had a halogen, a precursor or a large ligand, or was on Mo or a compound.", "A random 75 early fragments were searched again, about three times as hard and from another seed. In rev-vdW-DF2 that found a state over 0.1 eV lower (3% of a mean formation energy) in 6 of them, by at most 0.8 eV. The larger ones among them had had about 50 to 65 starts on PET-MAD, where later ones have 112."], "first_starts_that_became_something_else_on_PET-MAD": {"cyclo[C(C)CCC(CC)CHCH]* + H*": 2, "[C][C][C]1[CH][CH][C]2[C][C]2[CH]1*": 2, "cyclo[C(CC)CHCCCCHCH]*": 1, "cyclo[C(C)CCHCHC(CC)CH]*": 1}, "formation_energy_eV": {"reaction": "9 CH4(g) → cyclo[C(C)CCHC(CC)CHCH]* + 16.5 H2(g)", "rev-vdW-DF2": 9.96, "r²SCAN+rVV10": 11.13, "optB88-vdW": 10.32, "RPBE": 13.24, "range": "3.28 eV, 29% of their mean size (1.17 eV without RPBE)", "signs": "agree"}, "in_rev-vdW-DF2": {"bonded": "C to 3 Ru (×4); C to 1 Ru (×4)", "bonds_to_the_slab_Å": {"C1–Ru(s)": [2.05, 2.11, 2.15], "C2–Ru(s)": [2.1, 2.48, 2.5], "C3–Ru(s)": [2.21], "C4–Ru(s)": [2.17], "C6–Ru(s)": [2.06, 2.47, 2.52], "C7–Ru(s)": [2.09], "C8–Ru(s)": [2.03, 2.04, 2.06], "C11–Ru(s)": [2.3]}, "own_bonds_Å": {"C1–C2": 1.35, "C2–C3": 1.45, "C3–C4": 1.46, "C4–C6": 1.46, "C6–C7": 1.47, "C7–C8": 1.5, "C7–C9": 1.46, "C3–C11": 1.48, "C9–C11": 1.44}, "bader_charge_e": -1.6, "bader_charges_e": {"C1": -0.37, "C2": -0.35, "C3": -0.01, "C4": -0.1, "C6": -0.23, "C7": -0.08, "C8": -0.49, "C9": -0.08, "C11": -0.1}, "work_function_eV": {"clean": 5.3, "with_it": 4.75}, "d_band_centre_of_the_bonded_atoms_when_clean_eV": -1.46, "largest_move_of_a_slab_atom_Å": 0.14, "wavenumbers_cm-1": "143 184 220 251 317 351 376 400 427 475 481 492 526 549 577 593 669 704 709 769 800 847 923 1013 1021 1084 1124 1211 1225 1259 1326 1351 1505 3022 3031 3057", "poses_and_their_eV_above_it_on_the_structures_mesh": [["C to 3 Ru (×4); C to 1 Ru (×4)", 0.0], ["C to 3 Ru (×2); C to 2 Ru (×2); C to 1 Ru (×2)", 0.25], ["C to 3 Ru (×3); C to 2 Ru; C to 1 Ru (×4)", 0.45]], "structure_Å": "C1 0.00 0.00 1.43; C2 0.93 0.94 1.73; C3 2.01 1.83 2.13; C4 3.38 1.34 2.11; H5 3.61 0.31 2.42; C6 4.44 2.25 1.71; C7 4.30 3.69 1.96; C8 5.33 4.56 1.31; C9 2.94 4.16 2.23; H10 2.80 5.20 2.54; C11 1.81 3.29 2.24; H12 0.89 3.64 2.72; Ru(s) -1.37 -0.81 0.14; Ru(s) -0.05 1.60 -0.01; Ru(s) 1.37 -0.85 0.07; Ru(s) 2.70 1.50 0.06; Ru(s) 5.46 1.52 0.08; Ru(s) 3.99 3.87 -0.10; Ru(s) 6.81 3.86 0.10; Ru(s) 5.38 6.21 0.12; Ru(s) 1.35 3.92 0.08"}, "run_times": ["a search for a fragment's poses with the learned potential PET-MAD (76 atoms): 590 s on 16 vCPUs (AMD EPYC).", "relaxations with a learned potential, and not DFT (76 atoms): 8 s on one shared H100.", "rev-vdW-DF2 relaxation of a slab, 4 runs (64 to 76 atoms): 29 to 179 s each on 16 vCPUs (AMD EPYC).", "rev-vdW-DF2 single point on a slab, with a search for lower electronic states, 3 runs (64 to 76 atoms): 16 to 369 s each on 16 vCPUs (AMD EPYC).", "r²SCAN+rVV10 single point on a slab, with a search for lower electronic states, 2 runs (64 to 76 atoms): 130 to 204 s each on 16 vCPUs (AMD EPYC).", "optB88-vdW single point on a slab, with a search for lower electronic states, 2 runs (64 to 76 atoms): 32 to 77 s each on 16 vCPUs (AMD EPYC).", "RPBE single point on a slab, with a search for lower electronic states, 2 runs (64 to 76 atoms): 24 to 49 s each on 16 vCPUs (AMD EPYC).", "rev-vdW-DF2 force constants of an adsorbate by finite differences in the DFT code, 2 runs (76 atoms): 615 to 634 s each on 16 vCPUs (AMD EPYC)."]}